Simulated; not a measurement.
{"property": "hyperfine couplings of a paramagnetic defect, as ESR and ENDOR would see them", "host": "silicon", "formula": "Si", "defect": "Au on a site of Si next to In on a site of Si", "symbol": "Au_Si–In_Si", "charge": 1, "spin_S": "1/2", "method": "Every coupling is calculated by DFT, and not measured, in the plane-wave PAW program VASP 6.6.1 (a patched build), with the tensors as in Szász, Hornos, Marsman and Gali (Phys. Rev. B 88, 075202). Each is under its method's name: the screened hybrid HSE06; DD-PBE0, an unscreened hybrid with a share of 1/ε∞ = 0.089 of exact exchange (with ε∞ from HSE06 in our DFT code); the meta-GGA r²SCAN; or the GGA PBEsol. With less exact exchange a trapped carrier tends to spread further. The cell has 216 sites, on r²SCAN's lattice from our DFT code, with the Γ point alone, a cutoff of 400 eV and the PAW files Au, In and Si_GW. The starting structure and the spin came from an earlier search over sites, shapes and spins, in r²SCAN and HSE06 in our DFT code. That state was first relaxed more tightly in HSE06 in that program. HSE06 relaxed it at that spin, aiming at forces under 0.05 eV/Å. Each method was then made self-consistent at that one structure and spin, from HSE06's orbitals. To show the one k-point's error, which is probably smaller in the hybrids, PBEsol was also run on a 2×2×2 Monkhorst–Pack mesh. The contact term includes VASP's perturbative term for the core's polarisation at Au, which VASP finds with a GGA's potential in every method. It leaves out the frozen core's polarisation at In and Si. No quadrupole coupling is given for In and Au, as the field gradient there depends too much on the PAW file or on spin–orbit coupling. The calculation is scalar-relativistic, with no spin–orbit coupling, and so has no g shift and no orbital term. It has no vibrations either. Nuclear spins, moments and abundances are from EasySpin's table, after Stone (IAEA INDC(NDS)-0658 and 0650).", "lab_check": "For transition-metal guests' own nuclei, the method missed its check against 28 measured couplings: HSE06's median error in a coupling's size was 39%, with 8 within 30%. DD-PBE0's was 39%, r²SCAN's 51% and PBEsol's 48%. Even the 16 d³ and d⁵ ions of V to Fe, which have little orbital moment, were all too small in size in HSE06, by 30 to 57%. The 5 d⁷ and d⁸ ions of Co, Ni and Cu, whose orbital term is left out, were all too large, by 15 to 216%. For nuclei other than transition-metal guests' own, the method passed its check against 73 measured couplings of 45 centres: HSE06's median error in a coupling's size was 7%, with 65 within 30%. DD-PBE0's was 7%, r²SCAN's 10% and PBEsol's 19%. HSE06's median error in 16 measured quadrupole couplings' sizes was 8%, and 58 of 71 centres had the point group of their source's model. Signs weren't checked, and many of the measured values were read from abstracts or from others' tables. Another 8 measured centres have no finished calculation.", "known_error": "In tests in HSE06 on a few centres, the largest coupling of the atom with the most spin changed by up to 7% in a cell twice as large (5 centres, in SiC, AlN, Si₃N₄ and HfO₂), by up to 3% with a higher cutoff and finer grids (9 centres), and by under 1% when relaxed further (10). In the first two of those tests, weaker couplings changed by up to 11% and 6%. All of those were at the Γ point. For five more centres in smaller cells of InGaZnO₄, In₂O₃ and ZnO, three of them at a mean-value point, the higher cutoff and finer grids changed none by over 4%. In narrower gaps the spin reaches further, and the errors are larger: for Se⁺ in Si, in PBEsol, 512 sites on a mesh changed the nearest Si's coupling by about 20%, and a weaker one by over a factor of two. Each PAW file was tested on a few small radicals or free ions, against all-electron X2C in PySCF in the same functional, with the coupling's operator by our own code. Each isotope below has VASP's error in a for the worst test with s-like spin, and for the worst with pure p or d spin, whose a comes from polarisation alone, where there was such a test. Those errors are percentages of the all-electron HSE06 value, and a positive one lies on the side away from zero. With p or d spin, much of r²SCAN's and PBEsol's difference from HSE06 in a is this error in the core's treatment, so b and the atoms' spins compare the functionals more fairly. The field gradients weren't tested in that way. Quadrupole couplings of B, Zn, Ga, Ge and In may be somewhat off. Searching 61 defects again, with three times the random moves, found a lower state at 7 of their 183 stable charges (4%).", "definitions": "Couplings are for H = S·A·I, with the state's whole spin S, and include the sign of the isotope's magnetic moment. The isotropic part a is the contact term. The axial part b is half of the dipolar principal value of largest size, so an axial tensor has a + 2b along its axis and a − b across it. At g = 2, 28.0 MHz splits a line by 1 mT. Vzz is the electric field gradient's principal value of largest size, and η is |Vxx − Vyy|/|Vzz|. In the methods other than HSE06, b and Vzz are from the principal values whose axes lie nearest to HSE06's. An atom's spin is the net spin, in electrons, of all the space that is nearer to it than to any other atom, so a vacancy's is shared among its neighbours. The parts by angular momentum are those within its PAW sphere, which misses much of a diffuse orbital and can take in some of a neighbour's. Places are in Å from the defect's middle. They and the axes are in the Cartesian frame of the primitive cell below. A small v is a vacancy.", "notes": ["In PBEsol on the mesh a level is partly filled, or a filled one lies above an empty one, so there the state isn't a gapped ground state at this spin.", "The energy changes little in HSE06 as the spin is shared otherwise among its atoms, so a real centre may share it otherwise, or show an average."], "structure_in_HSE06": {"in_words": "One Au lies 0.34 Å from a 4-fold site of Si, with 3 Si at 2.40 to 2.45 Å and 1 In at 2.73 Å. One In lies on a 4-fold site of Si, with 3 Si at 2.54 to 2.56 Å and 1 Au at 2.73 Å. Those two atoms are 2.73 Å apart.", "atoms_as_element_x_y_z_spin": ["Au -0.77 0.77 0.83 0.13", "In 0.77 -0.77 -0.83 0.01", "Si 0.88 2.11 1.95 0.16", "Si -2.11 -0.88 1.95 0.16", "Si -2.02 2.02 -0.85 0.02", "Si 2.21 0.78 -2.24 0.04", "Si -0.78 -2.21 -2.24 0.04", "Si 2.20 -2.20 0.73 0.00"]}, "spin_on_all_atoms_by_element": {"HSE06": {"Au": 0.13, "In": 0.01, "Si": 0.86}, "DD-PBE0": {"Au": 0.12, "In": 0.01, "Si": 0.87}, "r²SCAN": {"Au": 0.12, "In": 0.01, "Si": 0.87}, "PBEsol": {"Au": 0.1, "In": 0.02, "Si": 0.88}, "PBEsol on the mesh": {"Au": 0.13, "In": 0.02, "Si": 0.85}}, "isotopes": {"¹¹⁵In": {"I": "9/2", "γ/2π_MHz/T": 9.386, "Q_barn": 0.77, "natural_abundance_percent": 95.71, "tests_on_radicals": {"with s-like spin": {"all_electron_a_in_HSE06_MHz": 3007, "VASP's_error_percent": {"HSE06": -1, "r²SCAN": 1, "PBEsol": 4}}, "with pure p spin": {"all_electron_a_in_HSE06_MHz": -489, "VASP's_error_percent": {"HSE06": 8, "r²SCAN": 53, "PBEsol": 2}}, "VASP's_error_in_b_in_HSE06_percent": 2}}, "¹⁹⁷Au": {"I": "3/2", "γ/2π_MHz/T": 0.741, "Q_barn": 0.547, "natural_abundance_percent": 100.0, "tests_on_radicals": {"with pure d spin": {"all_electron_a_in_HSE06_MHz": -179, "VASP's_error_percent": {"HSE06": -9, "PBEsol": 14}}, "with s-like spin": {"all_electron_a_in_HSE06_MHz": 2786, "VASP's_error_percent": {"HSE06": 5, "r²SCAN": 8, "PBEsol": 12}}, "VASP's_error_in_b_in_HSE06_percent": 25}}, "²⁹Si": {"I": "1/2", "γ/2π_MHz/T": -8.465, "natural_abundance_percent": 4.6832, "tests_on_radicals": {"with s-like spin": {"all_electron_a_in_HSE06_MHz": -416, "VASP's_error_percent": {"HSE06": 1, "r²SCAN": -5, "PBEsol": 2}}, "with pure p spin": {"all_electron_a_in_HSE06_MHz": -145, "VASP's_error_percent": {"HSE06": 3, "r²SCAN": -15, "PBEsol": 8}}, "VASP's_error_in_b_in_HSE06_percent": -1}}}, "about_the_shells": "No symmetry was imposed on the runs. The approximate point group has those of the crystal's operations that keep the nearby atoms within 0.07 Å (0.2 Å in a flexible network, if its bonds match), and the main spins and their couplings within 15%, in HSE06 or on a mesh if one was run. Spins and tensors are averaged over it, since the supercell and its k-point often have less symmetry than the defect. Where they split like nuclei by more than that, the group found is too low. A shell is the nuclei of one element that lie about as far from the defect's middle and whose principal values match within about 5% of the largest, by symmetry or by chance. Its values are their mean, and its place, neighbours and axis are those of one of them. Only the defect's own atoms, those with the most spin and the most strongly coupled are given, and none that lies nearly as close to the defect's image in the next cell. The values are for one frozen structure, whose spin can be gathered on fewer atoms than ESR finds. A real centre that hops or tunnels between like distortions shows their average, and one on another of the host's sites may differ.", "approximate_point_group": "Cs", "shells": [{"nucleus": "¹¹⁵In", "count": 1, "role": "the defect's own", "place_Å": "0.77 -0.77 -0.83", "from_the_nearest_atom_with_the_most_spin_Å": 4.01, "neighbours": "3 Si at 2.54 to 2.56 Å and 1 Au at 2.73 Å", "spin_on_each_atom": {"HSE06": 0.011, "DD-PBE0": 0.015, "r²SCAN": 0.013, "PBEsol": 0.018, "PBEsol on the mesh": 0.017}, "spin_in_its_sphere_in_HSE06": {"s": -0.002, "p": 0.014, "d": 0.009}, "isotropic_a_MHz": {"HSE06": -71.7, "DD-PBE0": -58.9, "r²SCAN": -65.1, "PBEsol": -37.4, "PBEsol on the mesh": -35.0}, "axial_b_MHz": {"HSE06": 12.6, "DD-PBE0": 13.0, "r²SCAN": 12.6, "PBEsol": 13.1, "PBEsol on the mesh": 7.41}, "principal_values_in_HSE06_MHz": [-86.4, -82.1, -46.5], "axis_of_b_in_HSE06": "0.71 0.71 0.00"}, {"nucleus": "¹⁹⁷Au", "count": 1, "role": "the defect's own", "place_Å": "-0.77 0.77 0.83", "from_the_nearest_atom_with_the_most_spin_Å": 2.4, "neighbours": "3 Si at 2.40 to 2.45 Å and 1 In at 2.73 Å", "spin_on_each_atom": {"HSE06": 0.132, "DD-PBE0": 0.117, "r²SCAN": 0.119, "PBEsol": 0.101, "PBEsol on the mesh": 0.13}, "spin_in_its_sphere_in_HSE06": {"s": -0.003, "p": 0.077, "d": 0.016}, "isotropic_a_MHz": {"HSE06": -38.3, "DD-PBE0": -26.7, "r²SCAN": -38.1, "PBEsol": -13.2, "PBEsol on the mesh": -15.8}, "core's_part_of_a_in_HSE06_MHz": -0.76, "axial_b_MHz": {"HSE06": 16.0, "DD-PBE0": 13.7, "r²SCAN": 13.9, "PBEsol": 11.6, "PBEsol on the mesh": 7.56}, "principal_values_in_HSE06_MHz": [-57.8, -50.8, -6.43], "axis_of_b_in_HSE06": "0.71 0.71 0.00"}, {"nucleus": "²⁹Si", "count": 2, "role": "the one with the most spin in HSE06", "place_Å": "0.88 2.11 1.95", "neighbours": "3 Si at 2.32 to 2.36 Å and 1 Au at 2.40 Å", "spin_on_each_atom": {"HSE06": 0.162, "DD-PBE0": 0.138, "r²SCAN": 0.143, "PBEsol": 0.115, "PBEsol on the mesh": 0.111}, "spin_in_its_sphere_in_HSE06": {"s": 0.006, "p": 0.065, "d": 0.002}, "isotropic_a_MHz": {"HSE06": -40.0, "DD-PBE0": -32.9, "r²SCAN": -43.1, "PBEsol": -30.1, "PBEsol on the mesh": -31.4}, "axial_b_MHz": {"HSE06": -21.4, "DD-PBE0": -18.3, "r²SCAN": -18.8, "PBEsol": -15.0, "PBEsol on the mesh": -13.6}, "principal_values_in_HSE06_MHz": [-82.9, -19.2, -17.9], "axis_of_b_in_HSE06": "0.62 0.61 0.50"}, {"nucleus": "²⁹Si", "count": 2, "place_Å": "2.21 0.78 -2.24", "from_the_nearest_atom_with_the_most_spin_Å": 4.59, "neighbours": "3 Si at 2.33 to 2.35 Å and 1 In at 2.54 Å", "spin_on_each_atom": {"HSE06": 0.036, "DD-PBE0": 0.037, "r²SCAN": 0.037, "PBEsol": 0.036, "PBEsol on the mesh": 0.029}, "spin_in_its_sphere_in_HSE06": {"s": 0.001, "p": 0.016}, "isotropic_a_MHz": {"HSE06": -9.72, "DD-PBE0": -8.51, "r²SCAN": -12.1, "PBEsol": -8.39, "PBEsol on the mesh": -8.97}, "axial_b_MHz": {"HSE06": -5.3, "DD-PBE0": -5.38, "r²SCAN": -5.32, "PBEsol": -5.17, "PBEsol on the mesh": -3.97}, "principal_values_in_HSE06_MHz": [-20.3, -4.55, -4.3], "axis_of_b_in_HSE06": "0.64 0.61 -0.46"}, {"nucleus": "²⁹Si", "count": 2, "place_Å": "-4.75 -3.51 1.94", "from_the_nearest_atom_with_the_most_spin_Å": 3.72, "neighbours": "4 Si at 2.35 to 2.36 Å", "spin_on_each_atom": {"HSE06": 0.027, "DD-PBE0": 0.026, "r²SCAN": 0.027, "PBEsol": 0.025, "PBEsol on the mesh": 0.019}, "spin_in_its_sphere_in_HSE06": {"s": 0.001, "p": 0.012, "d": 0.001}, "isotropic_a_MHz": {"HSE06": -10.3, "DD-PBE0": -9.31, "r²SCAN": -13.4, "PBEsol": -9.61, "PBEsol on the mesh": -11.7}, "axial_b_MHz": {"HSE06": -4.05, "DD-PBE0": -3.8, "r²SCAN": -3.9, "PBEsol": -3.48, "PBEsol on the mesh": -2.43}, "principal_values_in_HSE06_MHz": [-18.4, -6.48, -5.99], "axis_of_b_in_HSE06": "0.64 0.63 -0.43"}, {"nucleus": "²⁹Si", "count": 2, "place_Å": "-4.72 -0.76 4.66", "from_the_nearest_atom_with_the_most_spin_Å": 3.76, "neighbours": "4 Si at 2.35 to 2.36 Å", "spin_on_each_atom": {"HSE06": 0.016, "DD-PBE0": 0.015, "r²SCAN": 0.015, "PBEsol": 0.014, "PBEsol on the mesh": 0.012}, "spin_in_its_sphere_in_HSE06": {"s": 0.001, "p": 0.007}, "isotropic_a_MHz": {"HSE06": -6.78, "DD-PBE0": -5.92, "r²SCAN": -8.1, "PBEsol": -5.88, "PBEsol on the mesh": -8.38}, "axial_b_MHz": {"HSE06": -2.42, "DD-PBE0": -2.24, "r²SCAN": -2.29, "PBEsol": -2.05, "PBEsol on the mesh": -1.58}, "principal_values_in_HSE06_MHz": [-11.6, -4.43, -4.27], "axis_of_b_in_HSE06": "0.63 0.54 -0.55"}, {"nucleus": "²⁹Si", "count": 2, "caution": "Some of these results are doubtful; see the notes after them.", "place_Å": "3.48 1.99 4.66", "from_the_nearest_atom_with_the_most_spin_Å": 3.75, "neighbours": "4 Si at 2.35 to 2.37 Å", "spin_on_each_atom": {"HSE06": 0.014, "DD-PBE0": 0.013, "r²SCAN": 0.014, "PBEsol": 0.013, "PBEsol on the mesh": 0.015}, "spin_in_its_sphere_in_HSE06": {"s": 0.001, "p": 0.006}, "isotropic_a_MHz": {"HSE06": -6.2, "DD-PBE0": -5.33, "r²SCAN": -7.48, "PBEsol": -5.14, "PBEsol on the mesh": -11.9}, "axial_b_MHz": {"HSE06": -2.23, "DD-PBE0": -2.08, "r²SCAN": -2.13, "PBEsol": -1.88, "PBEsol on the mesh": -1.94}, "principal_values_in_HSE06_MHz": [-10.7, -4.06, -3.88], "axis_of_b_in_HSE06": "0.61 0.58 0.54", "notes_on_the_results": {"caution": ["Between the one k-point and the mesh, PBEsol differs by over a third in this shell's largest hyperfine coupling, so every method is rough there."]}}, {"nucleus": "²⁹Si", "count": 2, "place_Å": "-0.58 3.35 -2.16", "from_the_nearest_atom_with_the_most_spin_Å": 4.54, "neighbours": "4 Si at 2.35 to 2.38 Å", "spin_on_each_atom": {"HSE06": 0.013, "DD-PBE0": 0.013, "r²SCAN": 0.014, "PBEsol": 0.012, "PBEsol on the mesh": 0.016}, "spin_in_its_sphere_in_HSE06": {"s": 0.001, "p": 0.006}, "isotropic_a_MHz": {"HSE06": -4.69, "DD-PBE0": -4.22, "r²SCAN": -6.56, "PBEsol": -4.54, "PBEsol on the mesh": -5.64}, "axial_b_MHz": {"HSE06": -2.17, "DD-PBE0": -2.06, "r²SCAN": -2.16, "PBEsol": -1.91, "PBEsol on the mesh": -1.73}, "principal_values_in_HSE06_MHz": [-9.03, -2.62, -2.43], "axis_of_b_in_HSE06": "0.63 0.56 -0.53"}], "agreement_between_methods": {"about": "Each is against HSE06. The overlap is 1 − Σ|s − s′|/Σ(|s| + |s′|) over all atoms, and is 1 where their spins are the same. The counts and the mean are over the shells above that have a principal value of 5 MHz or more in HSE06, and the mean is of the changes' sizes, in the principal value whose axis lies nearest to that of HSE06's largest.", "DD-PBE0": {"overlap_of_the_atoms'_spins": 0.93, "shells_with_the_same_sign_of_a": "8 of 8", "same_strongest_shell": true, "mean_change_in_the_largest_principal_value_percent": 12}, "r²SCAN": {"overlap_of_the_atoms'_spins": 0.94, "shells_with_the_same_sign_of_a": "8 of 8", "same_strongest_shell": false, "mean_change_in_the_largest_principal_value_percent": 10}, "PBEsol": {"overlap_of_the_atoms'_spins": 0.85, "shells_with_the_same_sign_of_a": "8 of 8", "same_strongest_shell": false, "mean_change_in_the_largest_principal_value_percent": 22}}, "host_crystal": {"space_group": "Fd-3m", "primitive_cell_Å": ["0.0000 2.7221 -2.7221", "-2.7221 -2.7221 0.0000", "0.0000 2.7221 2.7221"], "supercell_matrix": [[-3, -6, -3], [-3, 0, 3], [-3, 0, -3]], "nearest_image_Å": 16.3}, "run_times": ["a rough start in PBEsol or PBEsol+U, an HSE06 relaxation, and the couplings in HSE06 and then in the three other methods, and in PBEsol on a mesh, in VASP (216 atoms): 7,128 s on 32 vCPUs (Intel Xeon)."]}